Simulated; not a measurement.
{"material": "MoSTe on MoSeTe", "family": "stacked monolayers of transition-metal dichalcogenides", "design": {"first": "MoSeTe", "second": "MoSTe"}, "what": "The band offsets of one monolayer on another. The barrier for an electron is the second sheet's conduction edge less the first's, and for a hole the first's valence edge less the second's. Where a sheet's two faces are of different elements, the one named last faces the other sheet. A polar sheet's free structure may be given either way up. No sheet's stability was tested. Structures are Cartesian, in Å.", "method": "Each free sheet is relaxed in r²SCAN+rVV10 within its structure type, after a rough relaxation in PBEsol. Its band edges against the vacuum are HSE06's, with r²SCAN's shift by spin–orbit coupling. A slightly strained common cell, relaxed in r²SCAN+rVV10, adds the dipole that joining makes. It stands for a twisted or incommensurate stack, on which the spacing and binding depend. The sheets' mixing of states and screening of each other are left out, as are excitons, and an alloy is one ordered cell. All is in VASP, without spin polarisation.", "check_against_measurements": {"summary": "Five measured barriers for electrons, all between dichalcogenides of Mo, W or Pt, were missed by 0.07 eV on average, and the difference between two that share a sheet by 0.13 eV, against 0.29 for predicting no change. Three are differences of excitons' energies that neglect their binding, so are probably too small (Baranowski 2017, Catanzaro 2023, Zhao 2024), one is converted from a valence offset (Li 2021, with Goryca 2019's gaps), and the only one from tunnelling spectra was missed by 0.26 eV (Zhang 2025). No polar sheet, no sheet of Zr, Hf or Pd, and no gap or binding energy was checked.", "properties": {"barrier for electrons": {"bar": "missed, with only five measured junctions and four independent changes, where it asks for six of each (their error in a change was 0.13 eV, against 0.29 for predicting none)", "least_change_taken_as_resolved": "0.3 eV"}}, "failed": {"barrier for holes": "an error in a change of 1.12 eV, against a bar of 0.35 and 1.07 for predicting no change, mostly through three doubtful measurements among nine"}}, "caution": "Some of these results are doubtful; see the notes after them.", "first": {"name": "MoSeTe", "formula": "MoTeSe", "structure_type": "trigonal prisms, like MoS₂", "edges_against_the_facing_vacuum_eV": {"r2SCAN": {"valence": -4.926, "conduction": -3.547}, "HSE06": {"valence": -5.104, "conduction": -3.388}, "HSE06_with_spin_orbit_shift": {"valence": -4.988, "conduction": -3.395}}, "edges_in_this_cell's_zone": ["K", "K"], "gap_eV": 1.592, "least_direct_gap_eV": 1.592, "vacuum_rise_from_far_to_facing_side_eV": -0.82, "before_relaxing": {"symbols": ["Se", "Mo", "Te"], "cell": [[3.3536, 0.0, 0.0], [-1.6768, 2.904303, 0.0], [0.0, 0.0, 17.613473]], "positions": [[-0.0, 1.936202, 7.0], [0.0, 0.0, 8.674731], [-0.0, 1.936202, 10.613473]]}, "relaxed": {"symbols": ["Se", "Mo", "Te"], "cell": [[3.423682, 0.0, 0.0], [-1.711841, 2.964995, 0.0], [0.0, 0.0, 17.458476]], "positions": [[-0.0, 1.976664, 7.0], [-0.0, 0.0, 8.606471], [-0.0, 1.976664, 10.458476]]}}, "second": {"name": "MoSTe", "formula": "MoTeS", "structure_type": "trigonal prisms, like MoS₂", "edges_against_the_facing_vacuum_eV": {"r2SCAN": {"valence": -4.525, "conduction": -3.407}, "HSE06": {"valence": -4.752, "conduction": -3.243}, "HSE06_with_spin_orbit_shift": {"valence": -4.738, "conduction": -3.248}}, "edges_in_this_cell's_zone": ["0.06 Å⁻¹ from Γ", "K"], "gap_eV": 1.49, "least_direct_gap_eV": 1.747, "vacuum_rise_from_far_to_facing_side_eV": -1.564, "before_relaxing": {"symbols": ["S", "Mo", "Te"], "cell": [[3.1571, 0.0, 0.0], [-1.57855, 2.734129, 0.0], [0.0, 0.0, 17.622371]], "positions": [[-0.0, 1.822753, 7.0], [0.0, 0.0, 8.576602], [-0.0, 1.822753, 10.622371]]}, "relaxed": {"symbols": ["S", "Mo", "Te"], "cell": [[3.353592, 0.0, 0.0], [-1.676796, 2.904296, 0.0], [0.0, 0.0, 17.358721]], "positions": [[-0.0, 1.936197, 7.0], [-0.0, 0.0, 8.468787], [-0.0, 1.936197, 10.358721]]}}, "alignment": "type II, with electrons in MoSeTe and holes in MoSTe, 1.35 eV apart", "barriers_from_first_into_second_eV": {"electron": 0.137, "hole": -0.24}, "stack": {"principal_strains": [[-0.0102, -0.0102], [0.0105, 0.0105]], "spacing_A": 3.976, "rigid_binding_meV_per_A2": 17.56, "rise_of_second_sheet_by_the_dipole_eV": -0.01, "before_relaxing": {"symbols": ["Se", "Mo", "Te", "Se", "Mo", "Te", "Se", "Mo", "Te", "Se", "Mo", "Te", "Se", "Mo", "Te", "Se", "Mo", "Te", "Se", "Mo", "Te", "S", "Mo", "Te", "S", "Mo", "Te", "S", "Mo", "Te", "S", "Mo", "Te", "S", "Mo", "Te", "S", "Mo", "Te", "S", "Mo", "Te"], "cell": [[8.965969, 0.0, 0.0], [-4.482985, 7.764758, 0.0], [0.0, 0.0, 24.399197]], "positions": [[3.842558, 0.739501, 7.0], [5.763837, 1.109251, 8.606471], [3.842558, 0.739501, 10.458476], [3.202131, 4.067254, 7.0], [5.123411, 4.437005, 8.606471], [3.202131, 4.067254, 10.458476], [0.640426, 1.848752, 7.0], [2.561705, 2.218502, 8.606471], [0.640426, 1.848752, 10.458476], [2.561705, 7.395008, 7.0], [0.0, 0.0, 8.606471], [2.561705, 7.395008, 10.458476], [-1e-06, 5.176505, 7.0], [1.921279, 5.546256, 8.606471], [-1e-06, 5.176505, 10.458476], [6.404263, 2.958003, 7.0], [-0.640427, 3.327753, 8.606471], [6.404263, 2.958003, 10.458476], [-3.202133, 6.285756, 7.0], [-1.280853, 6.655507, 8.606471], [-3.202133, 6.285756, 10.458476], [2.231279, 4.976755, 17.399197], [1.590852, 6.825507, 15.93041], [2.231279, 4.976755, 14.040476], [4.792984, 2.758253, 17.399197], [4.152558, 4.607005, 15.93041], [4.792984, 2.758253, 14.040476], [7.35469, 0.539751, 17.399197], [6.714264, 2.388502, 15.93041], [7.35469, 0.539751, 14.040476], [-0.970853, 3.867504, 17.399197], [-1.611279, 5.716256, 15.93041], [-0.970853, 3.867504, 14.040476], [1.590853, 1.649002, 17.399197], [0.950426, 3.497753, 15.93041], [1.590853, 1.649002, 14.040476], [-0.330427, 7.195258, 17.399197], [3.512132, 1.279251, 15.93041], [-0.330427, 7.195258, 14.040476], [5.433411, 6.086007, 17.399197], [0.31, 0.17, 15.93041], [5.433411, 6.086007, 14.040476]]}, "relaxed": {"symbols": ["Se", "Mo", "Te", "Se", "Mo", "Te", "Se", "Mo", "Te", "Se", "Mo", "Te", "Se", "Mo", "Te", "Se", "Mo", "Te", "Se", "Mo", "Te", "S", "Mo", "Te", "S", "Mo", "Te", "S", "Mo", "Te", "S", "Mo", "Te", "S", "Mo", "Te", "S", "Mo", "Te", "S", "Mo", "Te"], "cell": [[8.965969, 0.0, 0.0], [-4.482985, 7.764758, 0.0], [0.0, 0.0, 24.797137]], "positions": [[3.842667, 0.739575, 7.000301], [5.763566, 1.109238, 8.61949], [3.841512, 0.741864, 10.487345], [3.202168, 4.06709, 7.000364], [5.124092, 4.436338, 8.618533], [3.203278, 4.0661, 10.486848], [0.640137, 1.848782, 7.00025], [2.561255, 2.218794, 8.618844], [0.636824, 1.849897, 10.484468], [2.56155, 7.394836, 7.0002], [-0.000801, 5e-06, 8.617445], [2.560352, 7.390945, 10.484538], [-2.6e-05, 5.17661, 7.000622], [1.921206, 5.545139, 8.618393], [0.000996, 5.177004, 10.487436], [6.404226, 2.958015, 7.000353], [-0.64089, 3.328405, 8.618592], [6.405721, 2.957785, 10.488159], [-3.201956, 6.285851, 7.0], [-1.279671, 6.656334, 8.618214], [-3.199878, 6.287147, 10.480317], [2.231884, 4.976341, 17.796936], [1.590777, 6.826016, 16.338612], [2.229771, 4.979102, 14.459566], [4.793494, 2.758233, 17.79635], [4.151368, 4.606395, 16.339017], [4.791906, 2.757454, 14.459113], [7.354403, 0.541569, 17.796775], [6.714114, 2.389285, 16.338574], [7.355344, 0.543193, 14.462656], [-0.971487, 3.867078, 17.797053], [-1.611134, 5.715258, 16.338818], [-0.971172, 3.865968, 14.458834], [1.590605, 1.649992, 17.796495], [0.950641, 3.497958, 16.337826], [1.59506, 1.648128, 14.462228], [-0.330136, 7.195397, 17.796901], [3.512811, 1.278832, 16.339133], [-0.33031, 7.193675, 14.460073], [5.433945, 6.084318, 17.797137], [0.310421, 0.170546, 16.340049], [5.431043, 6.084672, 14.466726]]}}, "notes_on_the_results": {"warnings": ["One barrier is too near zero for this method to settle the type of alignment."]}, "run_times": ["r²SCAN+rVV10 relaxation of a free sheet in VASP, on 9×9 k-points (3 atoms): 276 s on 16 vCPUs (Intel Xeon).", "r²SCAN and HSE06 bands of a free sheet in VASP, on 18×18 k-points, 2 runs (3 atoms): 262 to 312 s each on 16 vCPUs (Intel Xeon).", "r²SCAN bands of a free sheet with spin–orbit coupling in VASP, on 36×36 k-points, 2 runs (3 atoms): 416 to 470 s each on 16 vCPUs (Intel Xeon).", "r²SCAN+rVV10 relaxation of a free sheet in VASP, on 10×10 k-points (3 atoms): 472 s on 16 vCPUs (Intel Xeon).", "r²SCAN+rVV10 search for the stack's spacing in VASP, on 3×3 k-points (42 atoms): 3,126 s on 16 vCPUs (AMD EPYC).", "r²SCAN+rVV10 relaxation of the stack in VASP, on 3×3 k-points (42 atoms): 1,399 s on 16 vCPUs (AMD EPYC).", "r²SCAN+rVV10 energy and dipole of the stack in VASP, on 3×3 k-points (42 atoms): 708 s on 16 vCPUs (AMD EPYC).", "r²SCAN+rVV10 energy and dipole of the stack's lower sheet in VASP, on 3×3 k-points (21 atoms): 507 s on 16 vCPUs (AMD EPYC).", "r²SCAN+rVV10 energy and dipole of the stack's upper sheet in VASP, on 3×3 k-points (21 atoms): 900 s on 16 vCPUs (AMD EPYC)."]}